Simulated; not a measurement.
{"formula": "Pb6Se5", "space_group": "C2/m", "property": "band gap", "method": {"name": "HSE06, without phonons or spin–orbit coupling, but for the values that name the coupling", "program": "dft", "known_error": "In our tests HSE06 closed several narrow gaps, of up to 0.3 eV, and an optical one of 0.75 eV. A zero can also be false where the real crystal has a lower symmetry."}, "notes": ["The calculation keeps the crystal's symmetry, so it could miss a gap that needs orbitals or charges to order, or atoms to pair."], "structure": {"cell": {"a": 7.348, "b": 12.75, "c": 7.431, "beta": 109.3}, "sites": [["Pb", "4i", 0.2624, 0, 0.7514], ["Pb", "8j", 0.2341, 0.3424, 0.736], ["Se", "2a", 0, 0, 0], ["Se", "4g", 0, 0.3239, 0], ["Se", "4h", 0, 0.1653, 0.5]], "relaxed_in": "r²SCAN+rVV10", "starting_structure": "a calculated one from the Alexandria database"}, "values": {"band_gap_eV": 0.0, "band_gap_with_spin_orbit_eV": 0.0}, "ground_state": {"method": "r²SCAN+rVV10", "program": "dft", "energy_above_hull_meV_per_atom": 110, "band_gap_eV": 0.0, "band_gap_with_spin_orbit_eV": 0.0, "magnetic_order": "none"}, "notes_on_the_results": {"notes": ["The valence and conduction bands overlap, by at least 0.46 eV.", "When HSE06 is made self-consistent with spin–orbit coupling, any gap is still under 0.05 eV.", "The remaining notes are on the crystal's structure and ground state.", "Spin–orbit coupling takes the ground state's density of states at the Fermi level from 0.08 to 0.15 per eV per atom."]}, "run_times": {"this_property": ["HSE06 single point with band energies (11 atoms, 60 k-points, bands at 12 k-points): 6.8 min on 16 vCPUs (AMD EPYC).", "HSE06+SOC single point with band energies (11 atoms, 60 k-points, bands at 3 k-points): 43 min on 16 vCPUs (AMD EPYC).", "Together these used 13 vCPU-hours."]}}